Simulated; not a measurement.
{"formula": "GaAl2As3", "space_group": "Cc", "property": "point defect", "of": {"defect": "Ga vacancy"}, "method": {"name": "HSE06 supercell at one k-point, with the atoms held where r²SCAN left them after a search in PBEsol, and corrected for its size", "program": "VASP 6.6.1, with our DFT code for the band gap and the permittivities, and pydefect 0.10.1 for the correction", "known_error": "This sort of defect wasn't checked systematically, but donors' levels deeper than 0.1 eV were 0.3 eV from measured ones on average, and anion vacancies' 0.5 eV."}, "notes": ["At a charge of −1 or above, the vacancy's holes can bond the anions around it in many ways. So further starting structures brought those anions together, or moved one towards the empty site. The most promising new structures, if any, were also relaxed in r²SCAN, and count where it finds them clearly lower. A still lower one isn't ruled out.", "The remaining notes are on the crystal's structure and ground state.", "The gap in r²SCAN is typically 20 to 30% too narrow, by our tests."], "caution": "Some of these results are doubtful; see the notes after them.", "structure": {"cell": {"a": 6.948, "b": 12.043, "c": 6.948, "beta": 109.41}, "sites": [["Ga", "4a", 0, 0.0831, 0], ["Al", "4a", 0.0001, 0.2499, 0.4999], ["Al", "4a", 0.4993, 0.0834, 0.4999], ["As", "4a", 0.3745, 0.4166, 0.1248], ["As", "4a", 0.3749, 0.2501, 0.6251], ["As", "4a", 0.3752, 0.0834, 0.125]], "relaxed_in": "r²SCAN", "starting_structure": "a calculated one from the Alexandria database"}, "values": {"host_band_gap_eV": 2.08, "stable_charges": null, "transition_levels": [{"charges": "+1/-1", "above_valence_band_eV": null, "below_conduction_band_eV": null}, {"charges": "-1/-2", "above_valence_band_eV": 0.97, "below_conduction_band_eV": 1.11}, {"charges": "-2/-3", "above_valence_band_eV": 1.28, "below_conduction_band_eV": 0.79}]}, "ground_state": {"method": "r²SCAN", "program": "our DFT code", "energy_above_hull_meV_per_atom": 3, "magnetic_order": "none"}, "notes_on_the_results": {"notes": ["Charges from +1 to −3 were calculated, in a supercell of 48 atoms whose images lie 10.6 Å apart. There, at one mean-value k-point, away from Γ, VASP relaxed 35 defect structures with PBEsol, and then, with r²SCAN, the best at each charge that the defect held. A relaxation stops, often at its first step in the second functional, once it is predicted to gain under 4 meV more in the first or 8 meV in the second, and that gain is counted. One that runs out of steps may have up to 50 meV left. The size correction (after Kumagai and Oba) uses a static permittivity of 11.2.", "VASP then ran HSE06 on five of the defect's structures and on the perfect cell, with the atoms held. Those are the states that were stable in r²SCAN or might become so, and the hybrid hasn't tested any other charge. The valence-band top is the perfect cell's highest level, moved by r²SCAN's step from its k-point to the true top, and the gap of 2.1 eV is HSE06's by our DFT code.", "The study in r²SCAN has these doubts. A separate search, for the crystal's neutral vacancies, which our DFT code relaxed from a learned potential's guesses, found this defect lower, with a formation energy at the valence-band top of 3.25 eV at a charge of 0. So which charges are stable isn't settled, nor is any level or energy that this undercuts. The hybrid ran only on its structures, so a level beside a charge of 0 isn't settled here either.", "A hybrid can put a charge's structures and spins in another order than r²SCAN does, and tends to favour bonds between anions. So any other one that r²SCAN had relaxed was to be repeated too, if by r²SCAN's differences of energy it would come within 0.2 eV of being stable in HSE06, or within 0.8 eV where it has more such bonds than r²SCAN's choice. None came so near.", "As the Fermi level rises through the gap, the defect's charge seems to go from +1 to −1, then −2, then −3. (+1/−1) isn't settled, and came out 0.69 eV above the valence-band top and 1.39 eV below the conduction-band bottom. It takes more than one electron at once (negative U), and there the charge 0 lies 0.53 eV higher. (−1/−2) lies 0.97 eV above the valence-band top and 1.11 eV below the conduction-band bottom. (−2/−3) lies 1.28 eV above the valence-band top and 0.79 eV below the conduction-band bottom.", "Counting from the valence-band top, the study from r²SCAN's energies, in the same gap, has (+1/−1) at 0.63 eV; (−1/−2) at 0.77 eV; (−2/−3) at 1.28 eV. Not all of that study's levels are settled.", "At a charge of −3, its 4 nearest As (at first 2.46 Å away) move about 0.2 Å inwards. At a charge of −2, with one unpaired electron and 43% of the atoms' spin on one As, its 4 nearest As (at first 2.46 Å away) move by 0.1 to 0.3 Å inwards. At a charge of −1, with two unpaired electrons and 54% of the atoms' spin on two As, its 4 nearest As (at first 2.46 Å away) move by up to 0.3 Å inwards. At a charge of +1, one As atom nearby moves 2.3 Å, into the empty site, and then has 3 As at 2.51 Å.", "No charge more positive than +1 was calculated, though one was stable low in the gap for most such vacancies that we took further, so a level may be missing. Each charge's spin was chosen at a k-point that splits degenerate levels, and in PBEsol unless another came close there, so a higher one may be the true one. At a charge of +1 it has in effect become As on Ga's site beside a vacancy of As. No barrier to that change was calculated, so a plain vacancy may persist, with other levels. Only the nearest neighbours are listed, so longer bonds may be left out."]}, "run_times": {"this_property": ["Our DFT code, r²SCAN single point (12 atoms, 36 k-points): 12 s on 4 vCPUs (AMD EPYC).", "Our DFT code, HSE06 single point with band energies (12 atoms, 36 k-points, bands at 1 k-point): 69 s on 16 vCPUs (AMD EPYC).", "Our DFT code, r²SCAN single point with band energies (12 atoms, 80 k-points, bands at 4 k-points): 15 s on 4 vCPUs (AMD EPYC).", "Our DFT code, r²SCAN DFPT Γ-point phonons, permittivity and Born charges with their ground state (12 atoms, 4×4×4 k-mesh, 6×6×6 k-mesh for the density and further k-points of its own for the field's response): 83 s on 16 vCPUs (AMD EPYC).", "pydefect, finite-size charge corrections, 41 runs: 2 to 3 s each on 4 vCPUs, summing to 86 s.", "Its runs, timed or not, include those on the perfect crystal, and the semilocal search for the defect's structures."]}}